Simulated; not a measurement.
{"property": "capture of carriers at a defect's level", "host": "zinc-blende GaAs", "formula": "GaAs", "space_group": "F-43m", "defect": "Bi on a site of Ga", "symbol": "Bi_Ga", "level": "(+2/+1)", "series": ["Capture at the levels of Bi_Ga in zinc-blende GaAs", "Capture at the (+2/+1) level of Bi_Ga in zinc-blende GaAs, alone and with a neighbouring defect", "Capture at the (+2/+1) level of defects on a site of Ga in zinc-blende GaAs", "Capture at the (+2/+1) level of Bi on a cation's site, in several hosts"], "method": "Every value is calculated by DFT, and not measured, in our plane-wave PAW DFT code. Each is under its method's name: the screened hybrid HSE06; DD-r²SCAN, which is r²SCAN with a share of 1/ε∞ = 0.086 of unscreened exact exchange; the middle-range hybrid HISS; or plain r²SCAN, whose gap is too narrow. The cell has 216 sites, on r²SCAN's lattice, with one mean-value k-point and smooth cutoffs centred on 300 eV (HSE06 and HISS) and 360 eV (DD-r²SCAN and r²SCAN). The defect's runs and the band edges take large frozen cores for As. Each charge's start came from a search of many sites, shapes and spins in r²SCAN and HSE06. HSE06 relaxed those starts. To find two states that a downhill path joins, one charge's structure is then given the other charge and relaxed. Each method relaxed both states at those spins, and followed each along the line through the minima, with closed shells kept unpolarised. Lower electronic states were searched for at both minima's structures, and not at the other points. The points take a looser SCF tolerance than the default, which moved a test's energy by under 0.2 meV. Where the carrier leaves its orbital on the defect, the difference of the two curves is extended as a straight line. Levels have Kumagai and Oba's correction (Phys. Rev. B 89, 195205), and count from that method's own band edges. The ions beyond the cell are added, as a second vibration that a point charge displaces, to the relaxation energies, Huang–Rhys factors, light, barriers and cross-sections. Cross-sections follow Alkauskas, Yan and Van de Walle (Phys. Rev. B 90, 075202), on each method's anharmonic curves. All take HSE06's electron–phonon coupling with the bands within 26 meV of the edge, uncorrected for the cell's charge, and a point charge's Sommerfeld factor at HSE06's harmonic mean mass. That analysis is by our own code. There is no spin–orbit coupling, dispersion term, vibrational entropy or narrowing of the gap by vibrations.", "lab_check": {"result": "This kind missed most of the marks that were set before it was compared with measurements. Only its levels passed. The figures are HSE06's, mostly for Si, Ge and GaN, and no gate oxide or silicon nitride was checked.", "levels": "Passed in HSE06 and DD-r²SCAN, and missed in the other two. 55 of 57 were found, and missed by 0.13 eV on average (10% of the gap), and by up to 0.67. DD-r²SCAN's missed by 0.13, HISS's by 0.18 and r²SCAN's by 0.28. Differences within a host missed by 0.14 eV, which is 90% of their mean size, though those over 0.2 eV had the right sign in 93% of pairs. The only three in oxides (Ga₂O₃ and ZnO) were all about 0.4 eV too shallow (34 to 71% of their depth). HSE06's gaps of GaN and AlN are 8% too narrow, and the other hybrids' 5 to 16% too wide. Oxides' gaps may be further off.", "relaxation_energies": "Missed. 20 were too large by 0.17 eV on average (53% of the measured mean), as an offset and not a factor, and the other hybrids' were larger still. In GaN about 0.07 eV of that comes from how the measured ones are defined. Changes within a host were good to 28%, and those over 0.1 eV had the right sign in 96% of pairs. Ten phonon energies were 37% too low, largely as they leave out the ions beyond the cell.", "light": "Missed. All 16 energies were too low, by 0.45 eV on average (17%; DD-r²SCAN's missed by 12% and HISS's by 11%) and by up to 1.3 in ZnO, though changes over 0.2 eV within a host all had the right sign. Ten widths in GaN were within 11% on average, but their order was unreliable.", "cross_sections": "Missed badly. 30 of 44 got a value. The 16 that release under three times their relaxation energy were off by a median factor of 10, and by up to 10⁵. The other 14 were off by a median factor of about 6,000, and by up to 10¹⁰ or more, nearly all too low, as were all 7 at attractive centres.", "barriers": "Missed. The cross-sections' own had a value for only 11, which missed by 0.02 eV on average, or as much as their size. Of the 16 classical barriers on the curves, 8 were under 0.1 eV, and the rest were 0.12 to 2.3 eV. So a high barrier or a small cross-section here doesn't show that the real capture is slow."}, "known_error": "A random sample, of 69 levels of 25 defects, was repeated in HSE06 in a cell about twice as large, at one k-point. In gaps over 2 eV the levels moved by 0.3% of the gap on average, the relaxation energies by 1.5% of their mean and the barriers by 5% of theirs. In narrower gaps those were 1.3%, 7% and 27%, the last mostly in a few cases. Cross-sections typically moved under twofold, but at worst by over 10⁵ (in Ge). By the later, fuller set of those repeats, about one in nine distances between the minima, and one in seven Huang–Rhys factors, moved by 10% or more. Searching 26 crossings in all coordinates changed their barriers by about 20% of their mean, and lowered 5 by over 0.1 eV. In a small cell, VASP's HSE06 repeated 172 sums of the two relaxation energies to 0.3% of their mean in the wider gaps, and to 0.5% in the narrower. In one more it ended in another electronic state, and was 55% higher. A barrier that rests on an extended curve is rough. Searching 47 defects again, with three times the random moves, found a state that was over 0.1 eV lower at 5 of their 154 stable charges (3%), all in oxides.", "definitions": "Q is the mass-weighted distance along the straight line from the higher charge's minimum (x = 0) to the lower's (x = 1). A charge's relaxation energy is its energy at the other's structure above its own minimum. Its phonon energy is from the cell's curvature along Q about that minimum, and its Huang–Rhys factor counts the phonons in its relaxation. A barrier on the curves is the least classical energy at which the two states meet, with the carrier at its band's edge. Tunnelling or a crossing off the line can make a real activation energy far lower, and a repulsive centre's field adds to it. Marcus's is (released − λ)²/4λ, for the mean relaxation energy λ, where the two are within twofold. A capture is inverted if it releases more than the final charge's relaxation energy. Light's energies are vertical ones, between the level and that band's edge. They're given where they lie in the gap and both charges keep the carrier on the defect, and don't show that it glows. A width is at half height, for a Gaussian. It takes one vibration along the line for all those in the cell, and so is narrower than they would give wherever soft and stiff ones both take part. A cross-section is for direct capture by many phonons alone, into one final structure, and is the coefficient over √(3kT/m), with the density-of-states mass. It leaves out capture through excited or hydrogen-like states, other vibrations, Auger capture and light, so a real one can be far larger. The carrier is taken to be in its band, though many oxides trap holes by themselves. A host's atom between the sites, with an empty site beside it, has sometimes just swung aside by about 1 Å, with its bonds whole. A small v is a vacancy.", "notes_with_values_in_HSE06_unless_they_name_another_method": ["Some of these results are doubtful; see the notes after them."], "band_gap_eV": {"HSE06": 1.35, "DD-r²SCAN": 1.35, "HISS": 1.72, "r²SCAN": 0.96}, "level_above_valence_band_eV": {"HSE06": 0.33, "DD-r²SCAN": 0.26, "HISS": 0.5, "r²SCAN": 0.07}, "distance_between_the_minima_u½Å": {"HSE06": 1.51, "DD-r²SCAN": 1.5, "HISS": 1.55, "r²SCAN": 1.45}, "longest_move_of_an_atom_Å": {"HSE06": 0.06, "DD-r²SCAN": 0.06, "HISS": 0.07, "r²SCAN": 0.06}, "part_of_each_relaxation_energy_from_ions_beyond_the_cell_eV": 0.01, "states": [{"charge": 2, "net_spin_μB": 0, "structure_in_HSE06": "One Bi lies on a 4-fold site of Ga, with 4 As at 2.68 Å.", "relaxation_energy_eV": {"HSE06": 0.13, "DD-r²SCAN": 0.12, "HISS": 0.14, "r²SCAN": 0.11}, "phonon_energy_meV": {"HSE06": 20, "DD-r²SCAN": 20, "HISS": 21, "r²SCAN": 20}, "Huang_Rhys_factor": {"HSE06": 5.9, "DD-r²SCAN": 5.8, "HISS": 6.4, "r²SCAN": 5.3}}, {"charge": 1, "net_spin_μB": 1, "structure_in_HSE06": "One Bi lies on a 4-fold site of Ga, with 4 As at 2.74 Å.", "relaxation_energy_eV": {"HSE06": 0.13, "DD-r²SCAN": 0.13, "HISS": 0.15, "r²SCAN": 0.12}, "phonon_energy_meV": {"HSE06": 21, "DD-r²SCAN": 21, "HISS": 22, "r²SCAN": 20}, "Huang_Rhys_factor": {"HSE06": 6.1, "DD-r²SCAN": 6.0, "HISS": 6.8, "r²SCAN": 5.5}}], "electron_capture": {"reaction": "Bi_Ga(+2) + e⁻ → Bi_Ga(+1)", "centre": "attractive", "energy_released_eV": {"HSE06": 1.02, "DD-r²SCAN": 1.09, "HISS": 1.22, "r²SCAN": 0.89}, "barrier_rests_on_an_extended_curve_in": "HSE06, DD-r²SCAN, HISS and r²SCAN", "barrier_on_the_curves_eV": {"HSE06": 1.3, "DD-r²SCAN": 1.51, "HISS": 1.7, "r²SCAN": 1.1}, "Marcus's_barrier_eV": {"HSE06": 1.52, "DD-r²SCAN": 1.83, "HISS": 1.94, "r²SCAN": 1.31}, "emitted_light_eV": {"HSE06": 0.88, "DD-r²SCAN": 0.96, "HISS": 1.07, "r²SCAN": 0.77}, "its_width_at_0_K_eV": {"HSE06": 0.13, "DD-r²SCAN": 0.13, "HISS": 0.14, "r²SCAN": 0.12}, "absorbed_light_that_frees_the_carrier_eV": {"HSE06": 1.14, "DD-r²SCAN": 1.21, "HISS": 1.36}, "doubts_on_the_cross_section": "In HSE06 the capture releases over three times its relaxation energy, where one vibration gives far too little, and other routes usually take over. An attractive centre often captures much faster through its hydrogen-like states.", "direct_multiphonon_cross_section_at_300_K_cm²": {"HSE06": "under 1e-24", "DD-r²SCAN": "under 1e-24", "HISS": "under 1e-24", "r²SCAN": "under 1e-24"}, "in_HSE06": {"coupling_eV_per_u½Å": 0.028, "coupling_taken_at": "Bi_Ga(+1)", "Sommerfeld_factor_at_300_K": 5.9}}, "hole_capture": {"reaction": "Bi_Ga(+1) + h⁺ → Bi_Ga(+2)", "centre": "repulsive", "energy_released_eV": {"HSE06": 0.33, "DD-r²SCAN": 0.26, "HISS": 0.5, "r²SCAN": 0.07}, "barrier_on_the_curves_eV": {"HSE06": 0.1, "DD-r²SCAN": 0.04, "HISS": 0.26, "r²SCAN": 0.0}, "Marcus's_barrier_eV": {"HSE06": 0.08, "DD-r²SCAN": 0.03, "HISS": 0.21, "r²SCAN": 0.0}, "emitted_light_eV": {"HSE06": 0.21, "DD-r²SCAN": 0.13, "HISS": 0.36}, "its_width_at_0_K_eV": {"HSE06": 0.12, "HISS": 0.13}, "absorbed_light_that_frees_the_carrier_eV": {"HSE06": 0.46, "DD-r²SCAN": 0.39, "HISS": 0.65, "r²SCAN": 0.19}, "doubts_on_the_cross_section": "The coupling along the line is very weak, as it is where symmetry forbids it, so other vibrations, or a band just past the edge, may carry the capture. With the coupling at Bi_Ga(+1) instead, HSE06 gives 2.6e-22 cm².", "direct_multiphonon_cross_section_at_300_K_cm²": {"HSE06": 1.9e-19, "DD-r²SCAN": 7.7e-19, "HISS": 2.8e-21, "r²SCAN": 8.2e-19}, "its_range_among_the_hybrids_in_decades": 2.4, "in_HSE06": {"coupling_eV_per_u½Å": 0.0006, "coupling_taken_at": "Bi_Ga(+2)", "Sommerfeld_factor_at_300_K": 0.13, "coefficient_at_300_K_cm³_per_s": 3e-12, "cross_section_cm²": {"150 K": 3.2e-20, "450 K": 4.7e-19}, "its_activation_energy_near_300_K_eV": 0.06}}, "agreement_between_methods": {"the_level_lies": {"in the gap's lower half": "HSE06, DD-r²SCAN, HISS and r²SCAN"}, "the_lower_barrier_on_the_curves_is": {"the hole's": "HSE06, DD-r²SCAN, HISS and r²SCAN"}, "the_electron's_capture_is": {"inverted": "HSE06, DD-r²SCAN, HISS and r²SCAN"}, "the_hole's_capture_is": {"inverted": "HSE06, DD-r²SCAN and HISS", "not inverted": "r²SCAN"}, "range_of_λ_among_the_hybrids_as_percent_of_its_mean": 15}, "atoms_in_HSE06": {"orbital_that_takes_the_carrier": "By Löwdin's projections at x = 0.5 and one k-point, which can make like atoms differ, it has 15% on As3 (mostly p), 15% on As2 (mostly p), 15% on As1 (mostly p), 14% on As4 (mostly p) and 13% on Bi1 (mostly s), and 6% on the half of the atoms that is furthest from the defect.", "bonds_and_near_distances_that_change_most_Å_from_+2_to_+1": ["As1–Bi1 2.682 → 2.739", "As2–Bi1 2.682 → 2.740", "As3–Bi1 2.682 → 2.740", "As4–Bi1 2.685 → 2.736", "Ga1–As3 2.490 → 2.455", "Ga2–As1 2.489 → 2.455"], "columns": "atom | place at x = 0, in Å from the defect's middle | move to x = 1, in Å | moments at x = 0 and 1, in μB | Bader charges likewise", "nearest_atoms": ["Bi1 | 0.00 0.00 0.00 | 0.01 -0.01 0.01 | 0.00 0.04 | 0.55 0.64", "As1 | 1.55 1.54 1.55 | 0.03 0.04 0.03 | 0.00 0.16 | -0.63 -0.72", "As2 | -1.53 -1.55 1.55 | -0.04 -0.03 0.03 | 0.00 0.16 | -0.63 -0.72", "As3 | 1.56 -1.55 -1.53 | 0.03 -0.03 -0.04 | 0.00 0.16 | -0.63 -0.72", "As4 | -1.55 1.55 -1.55 | -0.02 0.02 -0.02 | 0.00 0.15 | -0.63 -0.73", "Ga1 | 2.90 0.04 -2.89 | 0.00 -0.02 0.00 | 0.00 0.01 | 0.81 0.81", "Ga2 | 2.90 2.89 -0.04 | 0.00 0.00 0.02 | 0.00 0.01 | 0.81 0.81"]}, "curves_in_HSE06": {"columns": "x | Q in u½Å | the cell's energy in eV above its own minimum, of Bi_Ga(+2) | of Bi_Ga(+1). Brackets mark a point that the curve leaves out, as one charge's electrons are changing their state there or before it, and a dash one that wasn't obtained.", "points": ["-4.55 | -6.86 | 2.618 | (3.744)", "-3.40 | -5.12 | 1.414 | (2.392)", "-2.27 | -3.42 | 0.611 | 1.307", "-1.12 | -1.69 | 0.144 | 0.541", "0.00 | 0.00 | 0.000 | 0.119", "0.25 | 0.38 | 0.007 | 0.067", "0.50 | 0.75 | 0.028 | 0.029", "0.75 | 1.13 | 0.063 | 0.007", "1.00 | 1.51 | 0.111 | 0.000", "2.09 | 3.15 | 0.474 | 0.137", "3.28 | 4.95 | 1.151 | 0.595", "4.52 | 6.82 | 2.141 | 1.395", "5.84 | 8.80 | (3.392) | 2.595"]}, "host_crystal": {"primitive_cell_Å": ["2.8340 -2.8341 0.0000", "-2.8340 0.0000 -2.8340", "2.8340 2.8341 0.0000"], "supercell_matrix": [[3, 6, 3], [3, 0, 3], [3, 0, -3]], "nearest_image_Å": 17, "means_over_directions_in_r²SCAN": {"optical_permittivity": 11.67, "static_permittivity": 13.6, "mean_longitudinal_optical_phonon_meV": 36}, "masses_of_one_band_and_valley_in_HSE06": {"electron": {"density_of_states": 0.061, "harmonic_mean": 0.061}, "hole": {"density_of_states": 0.58, "harmonic_mean": 0.13}}}, "notes_on_the_results": {"notes_with_values_in_HSE06_unless_they_name_another_method": ["In this host bonds that should be equal can come out slightly unequal. "]}, "run_times": ["HSE06 relaxation and search for lower electronic states in our DFT code, 3 runs (216 atoms): 23 to 28 s each on one H100.", "HSE06 in our DFT code: both charges' relaxations, the points of both curves, and the searches for lower electronic states (216 atoms): 228 s on one H100.", "HSE06 relaxation of the perfect supercell, and band edges in the primitive cell, in our DFT code (216 atoms): 13 s on one H200.", "HSE06 electron–phonon couplings with the band edges in our DFT code (216 atoms): 178 s on one H100.", "DD-r²SCAN in our DFT code: both charges' relaxations, the points of both curves, and the searches for lower electronic states (216 atoms): 303 s on one H100.", "DD-r²SCAN relaxation of the perfect supercell, and band edges in the primitive cell, in our DFT code (216 atoms): 17 s on one H100.", "HISS in our DFT code: both charges' relaxations, the points of both curves, and the searches for lower electronic states (216 atoms): 285 s on one H100.", "HISS relaxation of the perfect supercell, and band edges in the primitive cell, in our DFT code (216 atoms): 24 s on one H100.", "r²SCAN in our DFT code: both charges' relaxations, the points of both curves, and the searches for lower electronic states (216 atoms): 1,717 s on 32 vCPUs (AMD EPYC 9755).", "r²SCAN relaxation of the perfect supercell, and band edges in the primitive cell, in our DFT code (216 atoms): 34 s on 32 vCPUs (AMD EPYC)."]}